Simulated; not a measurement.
{"formula": "Mo5Si3", "space_group": "P6_3/mcm", "property": "orbital make-up of the electronic states", "method": {"name": "r²SCAN, with Löwdin's projections of the states", "program": "our DFT code", "known_error": "In our tests on 61 crystals, our DFT code and VASP agreed within 0.05 eV on a centre and 1 point on a share nine times in ten, but another choice of orbitals often changes a share by 10 to 60% of itself, and typically moves a centre by 0.1 eV, or by 0.3 for an early metal's d and 0.7 for a metal's p."}, "notes": ["Our DFT code projects the states on free atoms' orbitals, made orthogonal by Löwdin's method, and our own script averages over energy, so counts and shares are approximate.", "A shell's centre is the mean energy of the middle 80% of its filled states, over all its element's atoms, and its marks are the means around their 10% and 90% points. Its count includes its share of the bonds, so a formally empty shell has one too.", "Energies are from the Fermi level, and states are counted down to −17 eV. A shell may have gaps between its marks, so its centre is a mean and needn't be a level. Weight in a distant band can pull a mark far out, and the centre too.", "Densities of states are of both spins, and are converged to about 5%, except beside narrow peaks and in dips. Those at the Fermi level are averaged over about 0.1 eV, so beside a steep edge they take in its tail.", "The rest of the states lies in shells that aren't named, such as most elements' outer s, or in no orbital, as between the atoms. Most metals' empty p shells aren't projected on, so their neighbours' counts and shares take in part of that weight.", "The remaining notes are on the crystal's structure and ground state.", "A real form can lie above another if it is made at high pressure or temperature. DFT can also misrank two forms, as r²SCAN puts rutile above anatase, and hcp Co above bcc."], "values": {"filled_shells": {"Mo 4d": {"electrons_per_atom": 5.4, "centre_eV": -2.9, "lower_mark_eV": -6.3, "upper_mark_eV": -0.6}, "Si 3p": {"electrons_per_atom": 2.7, "centre_eV": -4.3, "lower_mark_eV": -6.7, "upper_mark_eV": -2.1}}, "states_at_the_fermi_level_per_eV_per_atom": 0.83, "mean_states_per_eV_per_atom_in_ranges_from_the_fermi_level": {"−1.5 to 0 eV": 0.68, "−0.3 to 0 eV": 0.62, "0 to 0.3 eV": 1.01, "0 to 1.5 eV": 0.67}, "shares_at_the_fermi_level_percent": {"Mo 4d": 91, "Si 3p": 3, "the rest": 6}, "states_at_the_fermi_level_per_eV_per_atom_of_its_element": {"Mo 4d": 1.22, "Si 3p": 0.067}}, "structure": {"cell": {"a": 7.268, "c": 5.035}, "sites": [["Mo", "4d", "1/3", "2/3", 0], ["Mo", "6g", 0.2405, 0, 0.25], ["Si", "6g", 0.6058, 0, 0.25]], "relaxed_in": "r²SCAN", "starting_structure": "a calculated one from the Alexandria database"}, "ground_state": {"method": "r²SCAN", "program": "our DFT code", "energy_above_hull_meV_per_atom": 101, "magnetic_order": "none"}, "notes_on_the_results": {"notes": ["Within 1.5 eV of the Fermi level the density of states, per eV and atom and averaged over about 0.1 eV, is highest (1.08) at +0.15 eV. It stays above half of that from −1.53 to +1.23 eV, which reaches beyond those 1.5 eV. Within 1.5 eV of the Fermi level it is lowest (0.39) at +1.45 eV.", "The remaining notes are on the crystal's structure and ground state.", "The crystal lies 101 meV per atom above another structure of this formula, a measured one (COD 1537674) in space group I4/mcm."]}, "run_times": {"this_property": ["Our DFT code, r²SCAN single point with density of states (16 atoms, 252 k-points, 1,573-point k-mesh for the density of states): 20 s on 16 vCPUs (AMD EPYC)."]}}